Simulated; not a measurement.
{"formula": "LiCaCrF6", "space_group": "P-31c", "property": "magnetic ordering temperature, exchange couplings and magnons", "method": {"name": "r²SCAN+U (U = 1 eV on Cr) fit to collinear orders' energies, with a classical Monte Carlo", "program": "The DFT code and UppASD 6.0.2", "known_error": "On oxides and fluorides with a U it was mostly too low, and came within a quarter of the measured ordering temperature for 7 of 9 in our first test but only 1 of 11 in a second, where it gave 0.1 to 2 times the measured one, and it was far too high for a ferromagnetic iodide."}, "notes": ["These values belong to the calculated collinear order, which may well not be the real one, and another order would have others.", "The couplings are from the energies of collinear orders, with the relaxed crystal held. 10 runs were made, in cells of up to 36 atoms. The k-meshes have 24 to 48 points.", "The remaining notes are on the crystal's structure and ground state.", "In our tests on five chlorides and bromides, the gap in r²SCAN with a U was up to 1.5 eV too narrow. We have tested no fluoride, whose gap may be several eV too narrow.", "r²SCAN+U can choose the wrong magnetic order, or give one to a crystal that really has none."], "caution": "The crystal's structure or ground state is in some doubt; see the notes after the results.", "structure": {"cell": {"a": 5.085, "c": 9.791}, "sites": [["Li", "2c", "1/3", "2/3", 0.25], ["Ca", "2b", 0, 0, 0], ["Cr", "2d", "2/3", "1/3", 0.25], ["F", "12i", 0.0147, 0.3633, 0.6404]], "relaxed_in": "r²SCAN+U (U = 1 eV on Cr)", "starting_structure": "a calculated one from the Materials Project"}, "values": {"curie_temperature_K": null}, "ground_state": {"method": "r²SCAN+U", "program": "dft", "energy_above_hull_meV_per_atom": 0, "magnetic_order": "ferromagnetic", "kind_of_order_is_decided_in_this_method": false}, "notes_on_the_results": {"notes": ["They are fitted to E = −Σ J e·e over pairs of unit vectors, so a positive J favours parallel spins. There are 3 couplings, out to 7.6 Å, which take in those of longer bonds. The fit misses the energies by 0.00 meV per spin, where those energies span 0.07 meV per spin. The spins are Cr 3.0 μB, by the orders' net moments.", "No coupling reaches 0.01 meV, so its spins are as good as free, and there are no values.", "The remaining notes are on the crystal's structure and ground state.", "The magnetic order is undecided, since the lowest states are too close to rank with confidence.", "The gap depends on the order: in r²SCAN+U and on the same k-points, another state, with opposed spins and no net moment, has a gap that is 0.06 eV wider."]}, "run_times": {"this_property": ["r²SCAN+U single point, 2 runs (18 atoms, 48 k-points, spin-polarised): 13 to 15 s each on 4 vCPUs (AMD EPYC).", "r²SCAN+U single point, 8 runs (36 atoms, spin-polarised): from 11 s to 26 s (both of those: 24 k-points) on 16 vCPUs (AMD EPYC), summing to 1.9 min.", "Together these used 33 vCPU-minutes."]}}